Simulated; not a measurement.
{"formula": "FeIr2", "space_group": "Cmcm", "property": "surface energy and work function", "of": {"face": "(0 1 0)", "terminations": ["Fe, with Ir at 0.70 Å beneath it as cut", "Ir, with Ir at 0.66 Å beneath it as cut"]}, "method": {"name": "r²SCAN on a slab", "program": "dft", "known_error": "In our r²SCAN tests on four faces of Fe and Ni, work functions were 0.25 to 1.0 eV too low, and Fe's mean surface energy matched measurement; other magnets' are untested."}, "notes": ["The slab was started in the crystal's magnetic order, and no other was tried at the face.", "The surface stress is rough: in our test on one face of a metal, it went from 0.8 to 1.9 N/m with the mesh and the thickness.", "The moments are sizes, for each element's outermost atoms, however deep those lie. Each is within a sphere whose radius is about 0.4 of its atom's shortest bond, so a change in that bond at the face changes the value by that alone.", "The cut breaks 33.9 Fe–Ir (2.66 to 2.72 Å) and 17.0 Ir–Ir (2.70 Å) bonds per nm², for the two new faces together.", "The slab's two sides differ, so its energy and stress are their means, and any pair of numbers is in the order of the terminations.", "The slab is bare and stoichiometric. A learned potential (PET-OMat) chose its cut and starting positions, from which r²SCAN relaxed it, with its middle held. A reconstruction may have been missed, and no other thickness was tried.", "The values leave out spin–orbit coupling.", "The remaining notes are on the crystal's structure and ground state.", "r²SCAN puts the magnetic metals Cr, Fe and Co too low in energy beside many of their compounds, so one that has been made can seem unstable, most of all where that element is among its competing phases.", "A non-collinear magnetic order, of which none was calculated, may be lower.", "r²SCAN can give a metal moments that are too large, or that the real one lacks, and can choose the wrong order."], "caution": "The crystal's structure or ground state is in some doubt; see the notes after the results.", "values": {"mean_surface_energy_J_per_m2": 2.15, "work_function_eV": [4.78, 5.42], "mean_tensile_surface_stress_averaged_over_directions_N_per_m": 2.0, "outer_atoms_move_out_from_slab_middle_A": [{"Fe": -0.14}, {"Ir": -0.12}], "moment_within_spheres_of_topmost_atoms_μB": [{"Fe": 3.21}, {"Fe": 3.15}], "their_moment_within_spheres_in_the_crystal_μB": [{"Fe": 3.04}, {"Fe": 3.04}]}, "structure": {"cell": {"a": 2.724, "b": 13.809, "c": 4.331}, "sites": [["Fe", "4c", 0, 0.1082, 0.25], ["Ir", "4c", 0, 0.4422, 0.25], ["Ir", "4c", 0, 0.7738, 0.25]], "relaxed_in": "r²SCAN", "starting_structure": "a calculated one from the Alexandria database", "slab": {"atoms": 24, "thickness_A": 13.8, "surface_cell": {"a": 2.72, "b": 8.66, "gamma": 90.0}}}, "ground_state": {"method": "r²SCAN", "program": "dft", "energy_above_hull_meV_per_atom": 96, "magnetic_order": "antiferromagnetic"}, "notes_on_the_results": {"notes": ["The remaining notes are on the crystal's structure and ground state.", "Another structure of this formula, one from Alexandria in space group C2/m, lies 46 meV per atom below the crystal.", "In its magnetic order, a distortion strains the crystal by up to 0.2% and shifts atoms by up to 0.02 Å, which is averaged out in the structure that is given."]}, "run_times": {"this_property": ["The learned potential PET-OMat, first guess at the structure, which DFT may not use (12 atoms): 13 s on 4 vCPUs (AMD EPYC).", "The learned potential PET-OMat, screening and relaxations of candidate slabs, 3 runs (at most 96 atoms): from 37 s (1 face) to 2.0 min (13 faces) on 16 vCPUs, summing to 3.4 min.", "r²SCAN relaxation in a fixed cell, 4 runs (spin-polarised, cell with vacuum): from 40 s (36 atoms, 42 k-points, 5 steps) to 5.8 min (24 atoms, 70 k-points, 5 steps) on 16 vCPUs, summing to 8.9 min.", "r²SCAN single point, 7 runs (spin-polarised): from 46 s (24 atoms, 140 k-points, cell with vacuum) to 2.8 min (12 atoms, 1,400 k-points) on 16 vCPUs, summing to 13 min.", "Together these used 6.8 vCPU-hours.", "These runs were for 4 cuts of its faces together."]}}